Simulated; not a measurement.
{"property": "binding energies and charge levels of a defect pair", "host": "zinc-blende CdTe", "formula": "CdTe", "space_group": "F-43m", "defect": "As on a site of Te next to In on a site of Cd", "symbol": "As_Te–In_Cd", "method": "The defects' values and the gaps are calculated by DFT, and not measured. The main ones are the hybrid HSE06's, with r²SCAN's beside them where those were obtained. The program is the DFT code (and for some runs version 0.2.0), a plane-wave PAW code, at 420 eV, with one mean-value k-point in each supercell. In every functional the cell is held at r²SCAN's lattice, and the host's sites and the distances between them are r²SCAN's. At each charge r²SCAN relaxed many starts in the small cell (sites, bonds made or broken, spins and random moves), and the best of those in the main cell. HSE06 then relaxed the best few at the charges that might be stable, with further starts where a carrier might settle on one atom. Charged cells have Kumagai and Oba's correction (Phys. Rev. B 89, 195205), by our own code, with the static permittivity. Band edges are the perfect crystal's in the same functional, a hybrid's from a coarse mesh plus r²SCAN's change to a fine one, and they aren't shifted to the measured gap. As a check of the size, r²SCAN's lowest structures were relaxed again in the large cell. There is no spin–orbit coupling, dispersion term or vibrational energy. Each run's spin is collinear and fixed. Open shells with no net spin were tried only on dangling bonds in a covalent crystal, or where some moments had turned over by themselves. Holes on separate anions were mostly tried only with parallel spins, so their net spin is undecided.", "known_error": "Against 60 measured levels of pairs, most of them in Si and none a deep one in an oxide, this method's HSE06 missed by 0.09 eV on average and by at most 0.42, so close levels or spins may be in the wrong order, and 14 of the 60 came out metastable or at or beyond a band's edge. Against 18 measured binding energies HSE06 missed by 0.21 eV on average and by at most 0.74, nearly always binding too strongly. Other functionals' values weren't checked against measurements. Levels in wide-gap oxides and nitrides are probably less sure, since they move with the share of exact exchange. The large cell moved about 95% of r²SCAN's levels and bindings by 0.09 eV or less, though it tends to move a layered host's further. Searching 61 defects again, with three times the random moves, found a lower state in HSE06 for 5 of them, by 0.2 to 0.5 eV, and at 7 of 183 stable charges.", "definitions": "The two parts are nearest neighbours of their kinds of site, and an interstitial lies beside its partner or on an atom beside it. A binding energy is the separate parts' energy less the pair's, so it's positive where they attract. At a fixed charge the parts share it in the cheapest way that their counted states allow, which may leave a hole (h⁺) or an electron (e⁻) to the crystal. At a given Fermi level each has its own stable charge, and electrons come and go at that level. A neutral defect is the lowest of its neutral state and its charged ones with their carriers given to the crystal, at the band's edge or self-trapped. Each charge has the lowest sites, shape and spin that were found for it, so a level may join states on unlike sites. Levels are thermodynamic. Stable charges, structures and unlabelled values are HSE06's. A level at or just beyond an edge is of a localised state, and may lie inside the real gap, above all where HSE06's is too narrow. Another functional's values are for the same charges, from its own valence band, and may lie outside its own gap. They're left out where no such state was obtained in it, or its lowest isn't counted. A state isn't counted if a carrier has over 30% of its weight spread on the far half of the atoms, so shallow, hydrogen-like levels are missing, and such a donor or acceptor shows as charged across the gap. Nor is one in which the host breaks down at an extreme charge, by joining its anions with more holes than the parts bring or by further atoms leaving their sites, though most that have a milder charge's shape do count, as do most pairs with v_O at +2. Such states weren't searched in full. A state's energy is its cell's less the perfect cell's, with its electrons exchanged at the valence band's top and no reservoir for its atoms. Its nearest atoms are in Å from its middle. An atom's moment is the spin in its share of the cell, which can be a neighbour's dangling bond's. A small v is a vacancy.", "notes_with_values_in_HSE06_unless_they_name_another_method": ["Some of these results are doubtful; see the notes after them."], "band_gap_eV": {"HSE06": 1.51, "r2SCAN": 1.17}, "binding_energies": {"at_fixed_charge": [{"reaction": "As_Te(-1) + In_Cd(+1) → As_Te–In_Cd(0)", "binding_eV": {"HSE06": 0.62, "r2SCAN": 0.59, "r2SCAN_in_the_large_cell": 0.59}}], "by_fermi_level_in_HSE06": [{"fermi_level": "the valence band's top", "reaction": "As_Te(+1) + In_Cd(+1) + 2 e⁻ → As_Te–In_Cd(0)", "binding_eV": {"HSE06": 0.23}}, {"fermi_level": "mid-gap", "reaction": "As_Te(-1) + In_Cd(+1) → As_Te–In_Cd(0)", "binding_eV": {"HSE06": 0.62}}, {"fermi_level": "the conduction band's bottom", "reaction": "As_Te(-1) + In_Cd(+1) → As_Te–In_Cd(0)", "binding_eV": {"HSE06": 0.62}}], "between_neutral_defects_in_HSE06": {"binding_eV": {"HSE06": 1.97}, "with_their_carriers_in_the_crystal": ["In_Cd(+1)"]}, "further_apart_in_r2SCAN": {"charge": 0, "about": "Some pairings beyond nearest neighbours, on the nearest pair's kinds of site, each relaxed once at its spin, with no search. A negative energy means that it's bound more strongly.", "pairings": [{"sites_apart_Å": 5.44, "energy_above_the_nearest_pair_eV": {"r2SCAN": 0.33}}]}}, "stable_charges_in_HSE06": [0], "charge_transition_levels": [], "parts_alone": {"As_Te": {"stable_charges_in_HSE06": [1, -1], "charge_transition_levels": [{"transition": "(+1/-1)", "above_valence_band_eV": {"HSE06": 0.19}, "below_conduction_band_in_HSE06_eV": 1.32}], "levels_of_metastable_charges_between": [{"transition": "(+1/0)", "above_valence_band_eV": {"HSE06": 0.23}, "below_conduction_band_in_HSE06_eV": 1.28}, {"transition": "(0/-1)", "above_valence_band_eV": {"HSE06": 0.15}, "below_conduction_band_in_HSE06_eV": 1.36}]}, "In_Cd": {"stable_charges_in_HSE06": [1], "charge_transition_levels": []}}, "states": [{"method": "HSE06", "charge": 2, "stable_for_fermi_levels_eV": null, "net_spin_μB": 0, "structure": "One As lies 0.99 Å from a 4-fold site of Te, with 1 In at 2.67 Å, 1 Te at 2.67 Å and 2 Cd at 2.67 to 2.72 Å. One Te lies between the sites, with 1 As at 2.67 Å and 3 Cd at 2.90 to 2.99 Å. One In lies on a 4-fold site of Cd, with 1 As at 2.67 Å and 3 Te at 2.81 to 2.86 Å. A 4-fold site of Te is empty, 3.73 Å from the As, 1.11 Å from the Te and 5.19 Å from the In.", "energy_eV": {"HSE06": 4784.675}, "of_which_Kumagai_Oba_correction_eV": 0.313}, {"method": "HSE06", "charge": 0, "stable_for_fermi_levels_eV": [0.0, 1.51], "net_spin_μB": 0, "structure": "One In lies on a 4-fold site of Cd, with 1 As at 2.59 Å and 3 Te at 2.87 Å. One As lies on a 4-fold site of Te, with 1 In at 2.59 Å and 3 Cd at 2.63 Å. Those two atoms are 2.59 Å apart.", "energy_eV": {"HSE06": 4784.433}, "of_which_Kumagai_Oba_correction_eV": 0, "nearest_atoms": ["In -0.75 0.75 0.75", "As 0.75 -0.75 -0.75", "Cd -0.81 -2.24 -2.24", "Cd 2.24 0.81 -2.25", "Cd 2.24 -2.25 0.81", "Te 0.71 2.49 2.49", "Te -2.50 2.49 -0.71", "Te -2.50 -0.71 2.49"]}], "search": {"charges_tried": [-2, -1, 0, 1, 2, 3, 4], "r2SCAN_relaxations_in_the_small_cell": 346, "r2SCAN_relaxations_in_the_main_cell": 38, "HSE06_relaxations": 6}, "host_crystal": {"lattice": "relaxed in r²SCAN", "primitive_cell_Å": ["3.2787 -3.2787 0.0000", "-3.2787 0.0000 -3.2787", "3.2787 3.2787 0.0000"], "atoms_Å": ["Cd 0.0000 0.0000 0.0000", "Te 1.6394 -1.6394 -1.6393"], "static_permittivity_in_r2SCAN_xx_yy_zz": [10.7, 10.7, 10.7], "supercells": {"small": {"atoms": 64, "nearest_image_Å": 13.1}, "main": {"atoms": 216, "nearest_image_Å": 19.7, "matrix": [[-3, -6, -3], [-3, 0, 3], [-3, 0, -3]], "k_point": [0.23, -0.23, -0.25]}, "large": {"atoms": 304, "nearest_image_Å": 24.1}}}, "notes_on_the_results": {"notes_with_values_in_HSE06_unless_they_name_another_method": ["For As_Te–In_Cd(+1), 2 of 2 relaxations in HSE06 gave no result, so a lower state may be missing.", "As_Te(+1) has more of the host's atoms off their sites than at -1, so its further carriers may be held by the rearranged host as much as by the defect."]}, "run_times": ["search of many r²SCAN relaxations, four at a time, in the small cell, 11 runs (64 atoms): 1,897 to 6,156 s each on 16 vCPUs (AMD EPYC, Intel Xeon).", "r²SCAN relaxation, in the main cell, 40 runs: 7 to 59 s each on one H100.", "HSE06 band edges, in the primitive cell (2 atoms): 16 s on 32 vCPUs (AMD EPYC).", "r²SCAN band edges, in the primitive cell, 2 runs (2 atoms): 8 to 29 s each on 32 vCPUs (AMD EPYC).", "HSE06 relaxation, in the main cell, 5 runs: 29 to 36 s each on one H100.", "HSE06 relaxation, in the main cell, which ended unfinished, 2 runs: 254 to 258 s each on 16 vCPUs (AMD EPYC).", "HSE06 run in the DFT code that was repeated with more memory, which ended unfinished, 2 runs: 1,007 to 5,520 s each on 60 vCPUs (AMD EPYC, Intel Xeon).", "r²SCAN relaxation, in the large cell, 3 runs: 12 to 24 s each on one H100."]}